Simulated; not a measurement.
{"formula": "Y3Al5O12", "space_group": "Ia-3d", "property": "relaxed structure and ground state", "method": {"name": "vdW-DF2", "program": "VASP 6.6.1", "in_general": "The crystal is relaxed with density functional theory in VASP, a plane-wave PAW code, using vdW-DF2, a nonlocal van der Waals functional, with spin. DFT starts from a learned potential's guess (PET-MAD or PET-OMat) where that lies near the starting structure, and from the starting structure too where the guess goes far. A few collinear magnetic orders are tried wherever a moment survives, and the relaxation keeps the starting symmetry unless such an order lowers it. All this is at 0 K, for perfectly ordered crystals, without zero-point energy, spin–orbit coupling or a Hubbard U. VASP gives the energies, forces and stresses, and our own optimiser moves the atoms and the cell, with the stress corrected for the finite cutoff."}, "structure": {"cell": {"a": 12.254}, "sites": [["Y", "24c", 0.125, 0, 0.25], ["Al", "16a", 0, 0, 0], ["Al", "24d", 0.375, 0, 0.25], ["O", "96h", 0.0306, 0.0497, 0.6492]], "relaxed_in": "vdW-DF2", "starting_structure": "a measured one from the Crystallography Open Database", "before_relaxation": {"space_group": "Ia-3d", "cell": {"a": 12}, "sites": [["Y", "24c", 0.125, 0, 0.25], ["Al", "16a", 0, 0, 0], ["Al", "24d", 0.375, 0, 0.25], ["O", "96h", 0.0303, 0.0506, 0.6488]]}}, "values": {"volume_Å3_per_atom": 11.5, "density_g_per_cm3": 4.29, "formation_energy_eV_per_atom": -3.664, "band_gap_eV": 4.55, "least_direct_gap_eV": 4.55, "magnetic_order": "none"}, "measured": ["Measured at an unlisted temperature: a = 12.000 Å (Dobrzycki et al., Inorganic Chemistry, 2004; COD 4312143). The relaxed volume is 6.5% larger. In the measured cell, the relaxed fractional coordinates put every atom within 0.02 Å of its measured place."], "notes_on_the_results": {"notes": ["Relaxed Y₃Al₅O₁₂: space group Ia-3d, 80 atoms in the primitive cell, 11.50 Å³ per atom, 4.29 g/cm³", "Neighbours: Y has 8 O (4 at 2.35 and 4 at 2.50 Å). Al1 has 6 O at 1.96 Å [AlO₆ octahedron]. Al2 has 4 O at 1.80 Å [AlO₄ tetrahedron, angles 100 to 114°]. O has 2 Al at 1.80 and 1.96 Å (131° apart) and 2 Y at 2.35 and 2.50 Å. The shortest Y–Al distance is 3.06 Å, Al–Al 3.43 Å and Y–Y 3.75 Å.", "Formation energy: −3.664 eV per atom, from hcp Y (space group P6_3/mmc), fcc Al (space group Fm-3m) and O₂ molecules.", "Magnetism: no moments survive from a start with parallel spins.", "Band gap (vdW-DF2): 4.55 eV, direct, at Γ."]}, "run_times": {"this_calculation": ["The learned potential PET-MAD, first guess at the structure, which DFT may not use (80 atoms): 15 s on 4 vCPUs (AMD EPYC).", "VASP, vdW-DF2 single point, 2 runs (80 atoms): 6.0 min (3×3×3 k-mesh) and 8.1 min (2×2×2 k-mesh, spin-polarised, light settings) on 32 vCPUs.", "The learned potential PET-OMat, finite-difference Hessian to precondition DFT's relaxation (80 atoms): 19 s on 4 vCPUs (AMD EPYC).", "VASP, vdW-DF2 relaxation (80 atoms, 2×2×2 k-mesh, 4 steps): 15 min on 32 vCPUs (AMD EPYC).", "VASP, vdW-DF2 single point with band energies (80 atoms, 3×3×3 k-mesh, bands at 10 k-points): 13 min on 32 vCPUs (Intel Xeon).", "Together these used 22 vCPU-hours."]}}